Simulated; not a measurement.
{"formula": "Ba3Dy2O5Cl2", "space_group": "I4/mmm", "property": "band gap", "method": {"name": "HSE06, without phonons or spin–orbit coupling", "program": "our DFT code"}, "notes": ["Real 4f levels can lie within the gap, and absorb light below it.", "Coordinates of k are in the reciprocal axes of the conventional cell.", "The remaining notes are on the crystal's structure and ground state.", "Dy is calculated as trivalent, with its 4f electrons held in the core, so their moment and levels are left out. Its PAW file is pslibrary's, regenerated with an added f projector that was set by agreement with VASP."], "structure": {"cell": {"a": 4.423, "c": 24.914}, "sites": [["Ba", "2a", 0, 0, 0], ["Ba", "4e", 0, 0, 0.1617], ["Dy", "4e", 0, 0, 0.4146], ["O", "2b", 0, 0, 0.5], ["O", "8g", 0, 0.5, 0.0968], ["Cl", "4e", 0, 0, 0.2948]], "relaxed_in": "r²SCAN", "starting_structure": "a calculated one from the Open Quantum Materials Database"}, "values": {"band_gap_eV": 5.09, "gap_type": "direct", "valence_top_at": "zone-boundary point k = (0, 0, 1)", "conduction_bottom_at": "zone-boundary point k = (0, 0, 1)", "least_direct_gap_eV": 5.09}, "ground_state": {"method": "r²SCAN", "program": "our DFT code", "energy_above_hull_meV_per_atom": 0, "band_gap_eV": 4.1, "magnetic_order_without_4f_moments": "none"}, "notes_on_the_results": {"notes": ["The valence bands are as high at Γ, to within 0.01 eV."], "on_the_method": {"known_error": "In our tests on crystals other than halides to which it gave 4 to 6 eV, HSE06 missed 14 measured band gaps by 0.4 eV on average, nearly always too narrow, and 28 edges of absorption by as much, either way."}}, "run_times": {"this_property": ["Our DFT code, HSE06 single point with band energies (12 atoms, 25 k-points, bands at 4 k-points): 53 s on 16 vCPUs (AMD EPYC)."]}}